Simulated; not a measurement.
{"formula": "YAu2In", "space_group": "Fm-3m", "property": "vacancy", "of": {"defect": "Au vacancy", "charge": 0}, "method": {"name": "r²SCAN supercell, relaxed in a fixed cell", "program": "dft", "known_error": "In 25 pure metals the vacancy's energy was 0.3 eV from the measured one on average and up to 1.1 eV off; no alloy or metallic compound was checked, and of magnetic compounds only two oxides, whose O vacancies were 0.3 and 0.9 eV too high."}, "notes": ["It is in a supercell of 48 atoms that repeats every 9.8 Å.", "Its cell was run without spin, so no moment was looked for.", "In the compound the chemical potential of Au is at most its element's, and wherever it is lower, the vacancy costs less by as much.", "The values leave out spin–orbit coupling."], "structure": {"cell": {"a": 6.951}, "sites": [["Y", "4a", 0, 0, 0], ["Au", "8c", 0.25, 0.25, 0.25], ["In", "4b", 0.5, 0.5, 0.5]], "relaxed_in": "r²SCAN", "starting_structure": "a measured one from the Crystallography Open Database"}, "values": {"formation_energy_with_its_atom_put_in_its_element_eV": 0.81, "the_same_with_no_atom_moved_eV": 0.93, "element_as": "fcc Au (space group Fm-3m)", "change_of_net_moment_muB": null}, "ground_state": {"method": "r²SCAN", "program": "dft", "energy_above_hull_meV_per_atom": 0, "magnetic_order": "none"}, "notes_on_the_results": {"notes": ["Relaxing moves the nearest atoms: 4 Y by 0.05 Å inwards; 4 In by under 0.01 Å; 6 Au by 0.08 Å inwards on average.", "A learned potential (PET-OMat) gave DFT its first guess, and found no other low minimum by pushing the atoms around this vacancy."]}, "run_times": {"this_property": ["The learned potential PET-OMat, relaxations of a supercell with a vacancy (47 atoms, 1 defect position): 27 s on 16 vCPUs (AMD EPYC).", "r²SCAN relaxation in a fixed cell, 2 runs (18 k-points, 4 steps): 32 s (47 atoms) and 42 s (48 atoms) on 16 vCPUs (AMD EPYC).", "r²SCAN single point, 2 runs (4 atoms): 5 s (6×6×6 k-mesh) and 7 s (12×12×12 k-mesh) on 4 vCPUs (AMD EPYC).", "r²SCAN single point, 2 runs (47 atoms): 29 s (18 k-points) and 2.1 min (144 k-points) on 16 vCPUs (AMD EPYC).", "Together these used 70 vCPU-minutes.", "Its runs, timed or not, include those on the perfect crystal, but not any shared ones behind its element's energy."]}}